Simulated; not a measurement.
{"step": "CH2CCH* → CH2C* + CH*", "face": "θ-CuAl₂(001)", "about": "Part of a network of reactions for the thermal atomic layer deposition of CuAl2 on itself. The slab was cut from the crystal at rev-vdW-DF2's lattice (a = 6.044, c = 4.870 Å), and is 7.1 Å thick, with its lowest 55% of atoms held and Al outermost. In rev-vdW-DF2 it had the lowest surface energy of 29 endings of 9 low-index faces that aren't polar, each in its smallest cell, at chemical potentials midway between those of the film's equilibria with its two neighbouring solids. In rev-vdW-DF2's tests of this slab with Cl, CO and an adatom, a finer k-mesh than the energies' moved an energy of adsorption by up to 0.07 eV (5.8%), a wider cell (where the site was the same) by 0.02 eV (1.8%), and more held layers by 0.10 eV (8.0%), where the percentages are of those energies' mean size. The film is taken to be this form of the crystal, though it may grow in another, or be amorphous.", "method": "Plane-wave PAW DFT in our DFT code. rev-vdW-DF2 made the structures and vibrations, from starts that learned potentials proposed, and r²SCAN+rVV10, optB88-vdW and RPBE are single points on those structures. optB88-vdW is close kin to rev-vdW-DF2, so their agreement shows little, and RPBE has no dispersion, so it binds large fragments too weakly. A star marks what is adsorbed. Each fragment is alone in its cell on a clean face, where a film that grows is crowded and rough. Energies are electronic, with no zero-point energy unless they say so. The slab is Al64Cu24, with its lowest 48 atoms held, in a cell of 1.46 nm² by 25 Å, with a dipole correction. Its k-mesh is 3×3 for structures and 3×3 for energies, which are extrapolated from a Gaussian smearing of 0.2 eV. Each energy had a search for lower electronic states. rev-vdW-DF2's also tested for a magnet, and the other methods have spin only where it found one. Wavenumbers are with the slab held still, so by the reduced mass the stretch of a bond to one of its atoms is too low, by up to about half where that atom is much the lighter. Reactants and products are each at their lowest found, and apart, from runs that aren't among those timed here. Atoms count as bonded within 1.22 times the sum of their covalent radii plus 0.1 Å, and hollows of different stacking aren't told apart.", "search": "The learned potential PET-MAD began 18 scans and 40 guesses with the bonds half made, and refined the lowest, which it also tried at 24 other places. Another learned potential climbed from 32 copies of the lowest tops. DFT tried 3 of the lowest paths, and a lower one may exist. Moves between sites and conformers are taken to be faster than the step. One calculator jumped between all these structures, which is the likely cause of any warning on its trajectory's energy.", "known_errors": ["Against 15 barriers of small molecules on Ru, Rh, Ir and NiAl, derived from measurements (three are those of functionals that match molecular beams, one of them RPBE), the mean absolute error was 0.41 eV (46% of the mean size) in rev-vdW-DF2, 0.50 (55%) in r²SCAN+rVV10, 0.35 (39%) in optB88-vdW and 0.16 (18%) in RPBE. On average rev-vdW-DF2 put the 7 from the gas 0.56 eV (77%) too low, the 5 splittings on the surface 0.29 eV (31%) too low and the 3 recombinations 0.28 eV (22%) too high. In rev-vdW-DF2, 29 differences between them of over 0.2 eV (0.87 on average) were 58% off, and 86% had the right sign. So rev-vdW-DF2 missed our pass mark (0.2 eV and 25%, with differences under 50% off and 85% right in sign). RPBE met it. Trends between faces are barely tested. No measured case had a halogen, a precursor or a large ligand, or was on Mo or a silicide.", "A random 162 steps were searched again on PET-MAD alone, about three times as hard and from another seed. In rev-vdW-DF2 its top was over 0.1 eV lower (about 14% of a typical barrier) in 24, and that much higher in 11. Only 10 of the lower ones were converged saddles that lead to the products, and those were at most 0.5 eV lower.", "As a test of the program alone, VASP made r²SCAN+rVV10 single points on the same structures for 1099 steps of smaller fragments without spin. Its barriers differed from our DFT code's by a mean 0.004 eV (0.6% of their mean size), and by at most 0.03."], "outcome": "The top is a saddle that was converged on DFT's forces, with a negative curvature along its mode. DFT relaxations from its two sides gave the structures before and after it. Those could stop at 0.05 eV/Å, so either may be a shelf and no true minimum.", "top_above_the_reactants_eV": {"rev-vdW-DF2": 1.81, "r²SCAN+rVV10": 1.93, "optB88-vdW": 1.77, "RPBE": 1.73, "range": "0.20 eV, 11% of their mean size (0.16 eV without RPBE)"}, "reaction_energy_eV": {"rev-vdW-DF2": 0.12, "r²SCAN+rVV10": 0.0, "optB88-vdW": 0.07, "RPBE": 0.05, "range": "0.12 eV, of values near zero (0.12 eV without RPBE)", "signs": "too near zero to tell"}, "rates": {"about": "By transition-state theory, at kT/h over the highest in free energy of the top and the two sides, with no tunnelling, diffusion or count of equivalent paths. Where two fragments meet, a constant is per site, and is to be multiplied by both coverages. The adsorbate's atoms vibrate harmonically on a rigid slab, with imaginary modes and those under 50 cm⁻¹ raised to that, which understates the entropy of what is loosely bound.", "°C": [200, 300, 400], "forward": {"rev-vdW-DF2_zero_point_change_to_the_top_eV": -0.1, "rev-vdW-DF2_prefactor_over_the_top_at_300_°C_per_s": "3.6e+13", "log10_rate_constant_per_s": {"rev-vdW-DF2": [-4.8, -1.5, 0.8], "r²SCAN+rVV10": [-6.1, -2.6, -0.1], "optB88-vdW": [-4.3, -1.1, 1.1], "RPBE": [-4.0, -0.8, 1.4], "range": [2.1, 1.8, 1.5], "range_without_RPBE": [1.8, 1.5, 1.2]}}, "backward": {"rev-vdW-DF2_zero_point_change_to_the_top_eV": -0.04, "rev-vdW-DF2_prefactor_over_the_top_at_300_°C_per_s": "2.2e+13", "log10_rate_constant_per_s": {"rev-vdW-DF2": [-4.4, -1.2, 1.0], "r²SCAN+rVV10": [-6.9, -3.3, -0.8], "optB88-vdW": [-4.4, -1.3, 1.0], "RPBE": [-4.2, -1.1, 1.1], "range": [2.7, 2.2, 1.9], "range_without_RPBE": [2.5, 2.1, 1.8]}}}, "in_rev-vdW-DF2": {"apart": {"CH2CCH*": "C to 2 Al; C to 1 Al (×2)", "CH*": "C to 3 Al", "CH2C*": "C to 3 Al; C to 1 Al"}, "along_the_path": {"before": {"eV_against_the_top_on_the_structures_mesh": -1.64, "parting_C1–C3_Å": 1.48, "bonded": "C to 2 Al; C to 1 Al"}, "top": {"eV_against_the_top_on_the_structures_mesh": 0.0, "parting_C1–C3_Å": 2.25, "bonded": "C to 3 Al; C to 2 Al"}, "after": {"eV_against_the_top_on_the_structures_mesh": -0.58, "parting_C1–C3_Å": 3.21, "bonded": "C to 3 Al; C to 2 Al"}}, "at_the_top": {"bonds_to_the_slab_Å": {"C1–Al(s)": [1.97, 2.07, 2.07], "C3–Al(s)": [2.01, 2.13]}, "own_bonds_Å": {"C1–H2": 1.1, "C3–C4": 1.34, "C4–H5": 1.1, "C4–H6": 1.1}, "bader_charge_e": -2.74, "bader_charges_e": {"C1": -1.75, "H2": 0.06, "C3": -1.03, "C4": -0.07, "H5": 0.03, "H6": 0.03}, "work_function_eV": {"clean": 4.06, "with_it": 3.98}, "largest_move_of_a_slab_atom_Å": 0.57, "wavenumbers_cm-1": "383i 105 177 263 346 375 457 507 512 667 795 849 971 1350 1512 2984 3035 3049", "structure_Å": "C1 0.00 0.00 1.28; H2 -0.05 0.16 2.37; C3 -0.78 -2.06 1.71; C4 -0.51 -2.37 2.98; H5 -1.16 -3.04 3.55; H6 0.37 -1.99 3.53; Al(s) 0.65 -1.63 0.20; Al(s) 1.45 1.11 0.30; Al(s) -1.51 0.61 0.17; Al(s) -2.16 -2.59 0.34"}}, "run_times": ["a search for a fragment's poses with the learned potential PET-MAD (94 atoms): 527 s on 16 vCPUs (AMD EPYC).", "a search for a step's saddles with the learned potential PET-MAD (94 atoms): 526 s on 16 vCPUs (Intel Xeon).", "rev-vdW-DF2 search for a saddle and its ends in our DFT code, with the learned potential PET-MAD choosing the steps, 2 runs (94 atoms): 1,991 to 2,103 s each on 16 vCPUs (AMD EPYC, Intel Xeon).", "rev-vdW-DF2 relaxation of a slab in our DFT code (88 atoms): 45 s on 16 vCPUs (AMD EPYC).", "rev-vdW-DF2 single point on a slab in our DFT code, with a search for lower electronic states, 3 runs (88 to 94 atoms): 29 to 503 s each on 16 vCPUs (AMD EPYC, Intel Xeon).", "r²SCAN+rVV10 single point on a slab in our DFT code, with a search for lower electronic states, 2 runs (88 to 94 atoms): 112 to 128 s each on 16 vCPUs (AMD EPYC).", "optB88-vdW single point on a slab in our DFT code, with a search for lower electronic states, 2 runs (88 to 94 atoms): 32 to 135 s each on 16 vCPUs (AMD EPYC, Intel Xeon).", "RPBE single point on a slab in our DFT code, with a search for lower electronic states, 2 runs (88 to 94 atoms): 34 to 45 s each on 16 vCPUs (AMD EPYC).", "searches for saddles and their ends with a learned potential, and not DFT (94 atoms): 7 s on one shared H100.", "rev-vdW-DF2 force constants of an adsorbate by finite differences in our DFT code (94 atoms): 1,108 s on 16 vCPUs (AMD EPYC)."]}